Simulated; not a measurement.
{"formula": "NaOsO3", "space_group": "R3", "property": "Bader charges", "method": {"name": "r²SCAN, with Bader's analysis of the density", "program": "our DFT code", "known_error": "In our tests on over 100 crystals, our DFT code's and VASP's mean charges of an element differed by 0.01 e in the median, and by about 0.3 e at most, in perchlorates, where our DFT code's match a calculation with all the electrons."}, "notes": ["Sites are numbered by element in the order of the structure's list, and are given only where an element's atoms differ by 0.05 e or more.", "A Bader charge is not an oxidation state: in a salt it's usually smaller, and in an alloy it also counts how the atoms share the space.", "Our own script averages the atoms' charges, and gives any maximum of the density on a bond between two like atoms of a non-metal or metalloid to those atoms.", "The values leave out spin–orbit coupling.", "The remaining notes are on the crystal's structure and ground state.", "The gap in r²SCAN is typically 20 to 30% too narrow, by our tests.", "With spin–orbit coupling a gap in r²SCAN is usually too narrow, so it needn't be nearer the real one than the gap without."], "caution": "The crystal's structure or ground state is in some doubt; see the notes after the results.", "values": {"mean_charges_e": {"Na": 0.9, "Os": 1.91, "O": -0.94}, "charges_of_unlike_sites_e": {"Os1": 1.94, "Os2": 1.88}, "mean_basin_volumes_Å3": {"Na": 8.8, "Os": 16.5, "O": 18.9}}, "structure": {"cell": {"a": 5.732, "c": 17.975}, "sites": [["Na", "3a", 0, 0, 0], ["Na", "3a", 0, 0, 0.1845], ["Os", "3a", 0, 0, 0.4473], ["Os", "3a", 0, 0, 0.5741], ["O", "9b", 0.0423, 0.6848, 0.2606], ["O", "9b", 0.078, 0.7402, 0.0939]], "relaxed_in": "r²SCAN", "starting_structure": "a calculated one from the Alexandria database"}, "ground_state": {"method": "r²SCAN", "program": "our DFT code", "energy_above_hull_meV_per_atom": 93, "magnetic_order": "none"}, "notes_on_the_results": {"notes": ["The basins leave out 4% of the cell, where the density is under 0.001 electrons per bohr³.", "The remaining notes are on the crystal's structure and ground state.", "The crystal's relaxation began in space group P1 with 10 atoms in the primitive cell, and ended within 0.03 Å of the higher symmetry of space group R3.", "The crystal lies 93 meV per atom above another structure of this formula, one from our own calculations in space group P2_1/m.", "Another structure of this formula, one from the Materials Project in space group Pnma, lies 85 meV per atom below the crystal."]}, "run_times": {"this_property": ["Our DFT code, r²SCAN single point with Bader charges (10 atoms, 294 k-points): 26 s on 16 vCPUs (Intel Xeon)."]}}